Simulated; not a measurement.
{"subject": "A step of wet etching: the Si–Ge bond of Si(OH)₃–Ge(GeH₃)₃, attacked in water by HF, with 3 further water molecules", "context": "The cluster is a free molecule that stands for one site of SiGe, with no lattice to hold it. The etchant is met in dilute HF. Clusters and etchants are crossed systematically, so this needn't be a workable etch, and one step's rate isn't a film's etch rate.", "cluster_smiles": "O[Si:1](O)(O)[Ge:2]([GeH3])([GeH3])[GeH3]", "etchant_smiles": "[FH:3]", "numbered_atoms": "1 is the centre, 2 leaves it, and 3 or an atom like it attacks. Protons on N, O, S and halogens are free to move, so the names are of the starting forms.", "total_charge": 0, "method": {"search": "A learned potential (OrbMol-v2), with a correction for the solvent that we fitted to DFT, searched at random for the complexes, intermediates and saddles, with protons passing directly or by way of the other molecules. It kept only paths on which the named etchant breaks the named bond, though a water may bind the centre too, and which leave the cluster's other bonds whole. So an attack by another of the molecules, on another bond or on a capping group may be faster. Most of that search ran on a quicker network that we taught to copy the potential, which then refined the lowest. All structures are closed shells, so no path by way of radicals, or of the solid's own electrons and holes, was searched.", "structures_and_vibrations": "B3LYP-D4 in PySCF, in a C-PCM continuum of water with SMD's radii (but at least 2 Å for metals), then converged the lowest candidates, followed each saddle downhill to both its ends by relaxations in short steps, and gave the vibrations, by differences of its forces. Its basis is def2-SVP on H to F, and def2-TZVP on heavier atoms without the main groups' f functions, with diffuse functions on N, chalcogens and halogens. Every structure, vibration and energy here is from DFT or beyond. ", "energies": "Final energies are single points by PySCF, in the def2-TZVPD basis with density fitting, in SMD's continuum of water at 25 °C, with SMD18's radii for Br and I and at least 2 Å for each metal. Elements past Kr have def2's scalar-relativistic core potentials, and there is no other relativity, no spin–orbit coupling and no counterpoise correction. The second continuum is C-PCM, with 1.2 times the van der Waals radii (1.32 Å for H, and at least 2.4 Å for metals) and no surface tensions. The values in a vacuum are on the same structures. There most ions with two or more negative charges don't bind their last electrons, which only the basis holds in.", "charges_and_bond_orders": "Charges, Wiberg's bond orders (both in intrinsic atomic orbitals) and frontier levels are ωB97M-V's in SMD. Atoms are numbered by their lines in that point's own structure, and angles are in degrees.", "free_energies": "A free energy adds to each method's energy the zero-point and thermal terms of a rigid rotor and harmonic oscillator, with Grimme's free-rotor entropy for soft modes, at 1 mol/L. Each state is the lowest arrangement that was found for it, with no symmetry number or entropy of conformers, so values are for one bond. Changes of conformer and of hydrogen bonds, the moves of protons away from an intermediate's centre or within the reactants' and products' complexes, and a metal's uptake of water are all taken to be fast.", "barriers_and_rates": "The barrier is the largest rise in free energy along the path, from the separate reactants, their complex, or any intermediate that is reached before that rise's top. B3LYP-D4, with estimated thermal terms, judges which minima off the path are so reached. But where such a minimum seemed deep enough to raise the barrier, and its way in lay within about 30 kJ/mol of that top, ωB97M-V at 25 °C settles it for all methods. Every method's barrier is along the path that is lowest by ωB97M-V, which needn't be its own lowest. Rates are Eyring's, with no tunnelling or recrossing. The continuum is that of pure water at 25 °C at every temperature, which is a rough stand-in for a hot or concentrated bath, and its own entropy is counted in the energy. Bringing molecules together costs a gas's entropy here, so a barrier from the separate reactants probably grows too fast with temperature, by roughly 15 kJ/mol in 100 K, and these rates give no reliable activation energy."}, "known_errors": "These calculations missed their check against measurements, in every method. On 31 measured rates of molecules in water, ωB97M-V's barriers are 13 kJ/mol (17%) off on average, which is over a hundredfold in rate. It orders 49 of 53 clearly different pairs of molecules' rates rightly, but its differences are about as far off as the measured ones are large. Against 19 etch rates of Si, Ge and their compounds, each taken as one site's barrier, it's 27 kJ/mol (30%) off, and orders only 16 of 21 clear pairs rightly, so it doesn't predict selectivities. Its 22 activation energies are 30 kJ/mol (51%) too low on average. No molecule tested an oxidation, fluoride's attack on Si, or any bond of Si or Ge but Si–O, and nothing tested HfO₂, ZrO₂, a low-k film or any III–V compound but AlN. For bonds of Ge, ωB97M-V rightly makes SiGe slower than Si in TMAH, but with a barrier 40 kJ/mol (46%) too high. That of Ge in H₂O₂ is 57 (83%) too high, which wrongly makes it slower than Si there, though it really etches far faster. In our own tests, three new searches in place of the one, with an earlier and less thorough way of following them up, moved 102 barriers by 4 kJ/mol (6%) on average, 13 of them by over 10, and by at most 26. Converging and vibrating the structures again in a triple-zeta basis on every atom moved 21 smaller cases' barriers by 1.2 kJ/mol (1.4%) on average, and by at most 4. The forces leave out the grid's response. Adding it, on a finer grid, moved 34 structures' free energies by 0.3 kJ/mol on average (0.4% of a typical barrier), and by at most 3.", "separate_reactants": {"about": "The zero of every level is the cluster alone at 1 mol/L, and the etchant together with its waters at 1 mol/L, each in the continuum.", "cluster": {"centre": "Si2", "centre's_charge": 1.62, "centre's_neighbours": [{"atoms": "Si2–Ge5", "group": "Ge(Ge)(Ge)(Ge), which leaves", "length_ang": 2.38, "bond_order": 0.87, "charge": -0.26}, {"atoms": "Si2–O1", "group": "OH", "length_ang": 1.649, "bond_order": 0.74, "charge": -0.91, "hydrogen_bonds_accepted": 0, "angle_from_the_leaving_atom": 113}, {"atoms": "Si2–O3", "group": "OH", "length_ang": 1.649, "bond_order": 0.74, "charge": -0.91, "hydrogen_bonds_accepted": 0, "angle_from_the_leaving_atom": 112}, {"atoms": "Si2–O4", "group": "OH", "length_ang": 1.649, "bond_order": 0.74, "charge": -0.91, "hydrogen_bonds_accepted": 0, "angle_from_the_leaving_atom": 112}], "highest_filled_eV": -9.22, "lowest_empty_eV": 0.822}, "etchant_with_its_waters": {"molecules": "HF + 3 H₂O", "highest_filled_eV": -11.694}}, "mechanism": "associative: the centre takes a new group, and the bond breaks afterwards", "lowest_path_found": [{"point": "the reactants' complex", "molecules": "Ge₄SiH₁₂O₃ + HF + 3 H₂O", "free_energy_at_25_C_kJ_per_mol": {"ωB97M-V": 12.1, "PBE0-D3(BJ)": 8.3, "r²SCAN-D4": 8.2, "LC-ωPBE-D3(BJ)": 12.9, "ωB97M-V in C-PCM": 20.8}, "energy_without_thermal_terms_by_ωB97M-V_kJ_per_mol": -47.9, "centre": "Si2", "centre's_charge": 1.61, "centre's_neighbours": [{"atoms": "Si2–Ge5", "group": "Ge(Ge)(Ge)(Ge), which leaves", "length_ang": 2.383, "bond_order": 0.86, "charge": -0.27}, {"atoms": "Si2–O1", "group": "OH", "length_ang": 1.639, "bond_order": 0.77, "charge": -0.93, "hydrogen_bonds_accepted": 0, "angle_from_the_leaving_atom": 113}, {"atoms": "Si2–O3", "group": "OH", "length_ang": 1.651, "bond_order": 0.74, "charge": -0.91, "hydrogen_bonds_accepted": 1, "angle_from_the_leaving_atom": 111}, {"atoms": "Si2–O4", "group": "OH", "length_ang": 1.652, "bond_order": 0.74, "charge": -0.91, "hydrogen_bonds_accepted": 0, "angle_from_the_leaving_atom": 111}], "imaginary_modes_counted_as_real_per_cm": ["16i"]}, {"point": "saddle 1", "what": "Between the two ends of its descents, Si2–F9 forms, H25 moves from F9 to O10 and H27 moves from O10 to O12.", "unstable_mode_per_cm": "405i", "that_mode_mostly_changes": ["O12–H27", "O10–H27"], "free_energy_at_25_C_kJ_per_mol": {"ωB97M-V": 48.3, "PBE0-D3(BJ)": 50.4, "r²SCAN-D4": 42.8, "LC-ωPBE-D3(BJ)": 51.1, "ωB97M-V in C-PCM": 64.6}, "energy_without_thermal_terms_by_ωB97M-V_kJ_per_mol": -15.1, "centre": "Si2", "centre's_charge": 1.61, "centre's_neighbours": [{"atoms": "Si2–Ge5", "group": "Ge(Ge)(Ge)(Ge), which leaves", "length_ang": 2.405, "bond_order": 0.82, "charge": -0.22}, {"atoms": "Si2–O1", "group": "OH", "length_ang": 1.678, "bond_order": 0.71, "charge": -0.92, "hydrogen_bonds_accepted": 0, "angle_from_the_leaving_atom": 119}, {"atoms": "Si2–O3", "group": "OH", "length_ang": 1.696, "bond_order": 0.67, "charge": -0.87, "hydrogen_bonds_accepted": 1, "angle_from_the_leaving_atom": 124}, {"atoms": "Si2–O4", "group": "OH", "length_ang": 1.718, "bond_order": 0.63, "charge": -0.95, "hydrogen_bonds_accepted": 0, "angle_from_the_leaving_atom": 91}, {"atoms": "Si2–F9", "group": "F", "length_ang": 1.899, "bond_order": 0.35, "charge": -0.63, "hydrogen_bonds_accepted": 1, "angle_from_the_leaving_atom": 86}], "other_changing_bonds": [{"atoms": "F9–H25", "length_ang": 1.531, "bond_order": 0.14}, {"atoms": "O10–H27", "length_ang": 1.176, "bond_order": 0.45}, {"atoms": "O12–H27", "length_ang": 1.241, "bond_order": 0.39}]}, {"point": "intermediate 1", "what": "an adduct", "molecules": "Ge₄SiH₁₂O₃F⁻ + H₃O⁺ + 2 H₂O", "free_energy_at_25_C_kJ_per_mol": {"ωB97M-V": 43.8, "PBE0-D3(BJ)": 44.6, "r²SCAN-D4": 39.0, "LC-ωPBE-D3(BJ)": 47.4, "ωB97M-V in C-PCM": 50.1}, "energy_without_thermal_terms_by_ωB97M-V_kJ_per_mol": -27.5, "centre": "Si2", "centre's_charge": 1.64, "centre's_neighbours": [{"atoms": "Si2–Ge5", "group": "Ge(Ge)(Ge)(Ge), which leaves", "length_ang": 2.405, "bond_order": 0.8, "charge": -0.23}, {"atoms": "Si2–O1", "group": "OH", "length_ang": 1.686, "bond_order": 0.71, "charge": -0.92, "hydrogen_bonds_accepted": 0, "angle_from_the_leaving_atom": 124}, {"atoms": "Si2–O3", "group": "OH", "length_ang": 1.714, "bond_order": 0.63, "charge": -0.85, "hydrogen_bonds_accepted": 1, "angle_from_the_leaving_atom": 119}, {"atoms": "Si2–O4", "group": "OH", "length_ang": 1.756, "bond_order": 0.56, "charge": -0.9, "hydrogen_bonds_accepted": 1, "angle_from_the_leaving_atom": 92}, {"atoms": "Si2–F9", "group": "F", "length_ang": 1.769, "bond_order": 0.45, "charge": -0.66, "hydrogen_bonds_accepted": 0, "angle_from_the_leaving_atom": 87}]}, {"point": "saddle 2", "what": "Between the two ends of its descents, Si2–Ge5 breaks.", "unstable_mode_per_cm": "60i", "that_mode_mostly_changes": ["Si2–Ge5"], "free_energy_at_25_C_kJ_per_mol": {"ωB97M-V": 45.6, "PBE0-D3(BJ)": 43.7, "r²SCAN-D4": 37.6, "LC-ωPBE-D3(BJ)": 64.7, "ωB97M-V in C-PCM": 51.6}, "energy_without_thermal_terms_by_ωB97M-V_kJ_per_mol": -19.7, "centre": "Si2", "centre's_charge": 1.86, "centre's_neighbours": [{"atoms": "Si2–Ge5", "group": "Ge(Ge)(Ge)(Ge), which leaves", "length_ang": 2.935, "bond_order": 0.36, "charge": -0.42}, {"atoms": "Si2–O1", "group": "OH", "length_ang": 1.665, "bond_order": 0.71, "charge": -0.87, "hydrogen_bonds_accepted": 1, "angle_from_the_leaving_atom": 85}, {"atoms": "Si2–O3", "group": "OH", "length_ang": 1.647, "bond_order": 0.76, "charge": -0.9, "hydrogen_bonds_accepted": 0, "angle_from_the_leaving_atom": 87}, {"atoms": "Si2–O4", "group": "OH", "length_ang": 1.676, "bond_order": 0.68, "charge": -0.86, "hydrogen_bonds_accepted": 1, "angle_from_the_leaving_atom": 85}, {"atoms": "Si2–F9", "group": "F", "length_ang": 1.646, "bond_order": 0.55, "charge": -0.62, "hydrogen_bonds_accepted": 0, "angle_from_the_leaving_atom": 177}]}, {"point": "intermediate 2", "what": "an intermediate with the bond broken and a new group on the centre", "molecules": "SiH₃O₃F + Ge₄H₉⁻ + H₃O⁺ + 2 H₂O", "free_energy_at_25_C_kJ_per_mol": {"ωB97M-V": 23.7, "PBE0-D3(BJ)": 22.4, "r²SCAN-D4": 14.4, "LC-ωPBE-D3(BJ)": 48.6, "ωB97M-V in C-PCM": 34.2}, "energy_without_thermal_terms_by_ωB97M-V_kJ_per_mol": -41.6, "centre": "Si2", "centre's_charge": 2.0, "centre's_neighbours": [{"atoms": "Si2–Ge5", "group": "Ge(Ge)(Ge)(Ge), which leaves", "length_ang": 4.112, "bond_order": 0, "charge": -0.46}, {"atoms": "Si2–O1", "group": "OH", "length_ang": 1.634, "bond_order": 0.74, "charge": -0.89, "hydrogen_bonds_accepted": 1, "angle_from_the_leaving_atom": 54}, {"atoms": "Si2–O3", "group": "OH", "length_ang": 1.623, "bond_order": 0.77, "charge": -0.9, "hydrogen_bonds_accepted": 0, "angle_from_the_leaving_atom": 70}, {"atoms": "Si2–O4", "group": "OH", "length_ang": 1.614, "bond_order": 0.8, "charge": -0.93, "hydrogen_bonds_accepted": 0, "angle_from_the_leaving_atom": 103}, {"atoms": "Si2–F9", "group": "F", "length_ang": 1.607, "bond_order": 0.62, "charge": -0.59, "hydrogen_bonds_accepted": 0, "angle_from_the_leaving_atom": 151}]}, {"point": "saddle 3", "what": "Between the two ends of its descents, H26 moves from O10 to Ge5.", "unstable_mode_per_cm": "1377i", "that_mode_mostly_changes": ["O10–H26", "Ge5–H26"], "free_energy_at_25_C_kJ_per_mol": {"ωB97M-V": 23.7, "PBE0-D3(BJ)": 20.6, "r²SCAN-D4": 9.0, "LC-ωPBE-D3(BJ)": 42.8, "ωB97M-V in C-PCM": 27.6}, "energy_without_thermal_terms_by_ωB97M-V_kJ_per_mol": -26.4, "centre": "Si2", "centre's_charge": 2.01, "centre's_neighbours": [{"atoms": "Si2–Ge5", "group": "Ge(Ge)(Ge)(Ge), which leaves", "length_ang": 4.499, "bond_order": 0, "charge": -0.29}, {"atoms": "Si2–O1", "group": "OH", "length_ang": 1.609, "bond_order": 0.81, "charge": -0.93, "hydrogen_bonds_accepted": 0, "angle_from_the_leaving_atom": 94}, {"atoms": "Si2–O3", "group": "OH", "length_ang": 1.622, "bond_order": 0.77, "charge": -0.9, "hydrogen_bonds_accepted": 0, "angle_from_the_leaving_atom": 71}, {"atoms": "Si2–O4", "group": "OH", "length_ang": 1.634, "bond_order": 0.73, "charge": -0.88, "hydrogen_bonds_accepted": 1, "angle_from_the_leaving_atom": 60}, {"atoms": "Si2–F9", "group": "F", "length_ang": 1.606, "bond_order": 0.62, "charge": -0.59, "hydrogen_bonds_accepted": 0, "angle_from_the_leaving_atom": 161}], "other_changing_bonds": [{"atoms": "Ge5–H26", "length_ang": 1.863, "bond_order": 0.52}, {"atoms": "O10–H26", "length_ang": 1.245, "bond_order": 0.39}], "other_imaginary_modes_counted_as_real_per_cm": ["13i"]}, {"point": "the products' complex", "molecules": "SiH₃O₃F + Ge₄H₁₀ + 3 H₂O", "free_energy_at_25_C_kJ_per_mol": {"ωB97M-V": -91.2, "PBE0-D3(BJ)": -76.7, "r²SCAN-D4": -87.0, "LC-ωPBE-D3(BJ)": -80.8, "ωB97M-V in C-PCM": -68.8}, "energy_without_thermal_terms_by_ωB97M-V_kJ_per_mol": -147.1, "centre": "Si2", "centre's_charge": 1.99, "centre's_neighbours": [{"atoms": "Si2–Ge5", "group": "GeH(Ge)(Ge)(Ge), which leaves", "length_ang": 4.367, "bond_order": 0, "charge": 0.02}, {"atoms": "Si2–O1", "group": "OH", "length_ang": 1.625, "bond_order": 0.76, "charge": -0.92, "hydrogen_bonds_accepted": 1}, {"atoms": "Si2–O3", "group": "OH", "length_ang": 1.633, "bond_order": 0.75, "charge": -0.91, "hydrogen_bonds_accepted": 0}, {"atoms": "Si2–O4", "group": "OH", "length_ang": 1.611, "bond_order": 0.81, "charge": -0.94, "hydrogen_bonds_accepted": 0}, {"atoms": "Si2–F9", "group": "F", "length_ang": 1.611, "bond_order": 0.61, "charge": -0.59, "hydrogen_bonds_accepted": 0}]}], "barrier": {"at_25_C_kJ_per_mol": {"ωB97M-V": 48.3, "PBE0-D3(BJ)": 50.4, "r²SCAN-D4": 42.8, "LC-ωPBE-D3(BJ)": 64.7, "ωB97M-V in C-PCM": 64.6}, "range_over_the_methods_kJ_per_mol": 21.9, "that_range_as_percent_of_ωB97M-V's_barrier": 45, "by_ωB97M-V_it_runs": "from the separate reactants to saddle 1", "its_parts_by_ωB97M-V_kJ_per_mol": {"energy_in_a_vacuum": 6.2, "the_continuum": -21.2, "zero_point_energy": 6.0, "thermal_enthalpy": -3.4, "minus_T_times_entropy": 60.7}, "the_same_rise_by_the_structures'_B3LYP-D4_kJ_per_mol": 60.3}, "rates": [{"celsius": 25, "barrier_by_ωB97M-V_kJ_per_mol": 48.3, "log10_of_the_rate_per_second_with_1_mol_per_L_of_etchant": {"ωB97M-V": 4.3, "PBE0-D3(BJ)": 4.0, "r²SCAN-D4": 5.3, "LC-ωPBE-D3(BJ)": 1.5, "ωB97M-V in C-PCM": 1.5}, "log10_of_the_dilute_rate_constant_from_the_separate_reactants_by_ωB97M-V_L_per_mol_s": 4.3}, {"celsius": 80, "barrier_by_ωB97M-V_kJ_per_mol": 59.7, "log10_of_the_rate_per_second_with_1_mol_per_L_of_etchant": {"ωB97M-V": 4.0, "PBE0-D3(BJ)": 3.7, "r²SCAN-D4": 4.9, "LC-ωPBE-D3(BJ)": 1.7, "ωB97M-V in C-PCM": 1.6}}], "net_reaction": {"about": "That bond's reaction with the neutral reagent, between separate molecules in the continuum with no explicit water, each at 1 mol/L but for water, which is pure. Against eight measured equilibria, ωB97M-V's net reactions are 28 kJ/mol (109%) too favourable for the four in which HF replaces a borate's OH, and 6 (47%) off on average for the rest. Against the NBS tables (Wagman et al., J. Phys. Chem. Ref. Data 11, Suppl. 2, 1982), ωB97M-V in SMD hydrates a lone HF 14 kJ/mol (43%) too weakly, and a water 4 kJ/mol (16%) too strongly, which by itself makes the side with HF too high.", "smiles": "F + O[Si](O)(O)[Ge]([GeH3])([GeH3])[GeH3] >> O[Si](O)(O)F + [GeH3][GeH]([GeH3])[GeH3]", "free_energy_at_25_C_kJ_per_mol": {"ωB97M-V": -135.3, "PBE0-D3(BJ)": -117.2, "r²SCAN-D4": -134.9, "LC-ωPBE-D3(BJ)": -122.0, "ωB97M-V in C-PCM": -139.8}, "energy_without_thermal_terms_by_ωB97M-V_kJ_per_mol": -117.1}, "other_saddles_or_held_points": {"about": "These are the structures' own B3LYP-D4 energies, with no thermal terms, above the reactants' complex. None is on the paths above.", "list": [{"between": ["intermediate 1", "an adduct"], "is_a_saddle": true, "energy_kJ_per_mol": 38.7, "changing_bonds_ang": ["O–H 1.49", "O–H 1.04", "O–H 1.18", "O–H 1.25"]}, {"between": ["the reactants' complex", "an adduct"], "is_a_saddle": true, "energy_kJ_per_mol": 58.9, "changing_bonds_ang": ["O–H 1.51", "Si–F 2.40", "O–H 1.04"]}, {"between": ["intermediate 2", "an adduct"], "is_a_saddle": true, "energy_kJ_per_mol": 72.8, "changing_bonds_ang": ["Si–Ge 3.09", "O–H 1.05", "O–H 1.45"]}]}, "starts_in_the_search": 9262, "series": ["Si(OH)₃ bound to a larger piece of Si or SiGe, in which what changes is the group that leaves", "Si(OH)₃–Ge(GeH₃)₃ with each etchant"], "structures_ang": {"the separate cluster": ["O 1.835 0.129 2.386", "Si 1.412 -0.808 1.097", "O 2.801 -1.067 0.245", "O 0.969 -2.271 1.716", "Ge -0.301 0.174 -0.233", "Ge -1.154 -1.507 -1.780", "Ge -2.092 0.957 1.225", "Ge 0.640 2.048 -1.479", "H 1.132 0.455 2.970", "H 3.161 -0.338 -0.283", "H 0.544 -2.912 1.126", "H -0.046 -1.971 -2.749", "H -1.665 -2.742 -1.006", "H -2.322 -0.942 -2.615", "H -1.541 1.952 2.269", "H -2.741 -0.223 1.979", "H -3.189 1.670 0.407", "H -0.409 2.648 -2.439", "H 1.853 1.584 -2.315", "H 1.112 3.162 -0.521"], "the reactants' complex": ["O 0.093 -2.616 -0.405", "Si -0.786 -1.520 0.439", "O 0.005 -1.183 1.848", "O -2.176 -2.366 0.725", "Ge -1.229 0.472 -0.791", "Ge -2.918 1.810 0.357", "Ge 0.765 1.840 -1.123", "Ge -2.108 -0.180 -2.972", "F 3.006 1.134 2.096", "O 0.304 1.318 2.708", "O 2.669 -1.869 -1.018", "O 2.756 -1.212 1.649", "H 1.010 -2.371 -0.672", "H 0.023 -0.239 2.180", "H -2.897 -1.911 1.186", "H -4.099 0.926 0.814", "H -2.324 2.498 1.606", "H -3.473 2.911 -0.572", "H 1.013 2.760 0.090", "H 2.026 0.977 -1.338", "H 0.588 2.735 -2.370", "H -2.459 1.064 -3.817", "H -1.071 -1.012 -3.758", "H -3.386 -1.032 -2.821", "H 2.934 0.125 1.876", "H -0.160 1.934 2.119", "H 1.254 1.424 2.491", "H 2.718 -1.108 -1.621", "H 3.260 -2.539 -1.397", "H 2.873 -1.423 0.690", "H 1.789 -1.346 1.802"], "saddle 1": ["O 3.387 -0.091 0.124", "Si 1.808 -0.206 -0.433", "O 1.434 -1.637 -1.265", "O 2.062 0.693 -1.874", "Ge 0.179 1.385 0.342", "Ge -2.089 1.015 -0.484", "Ge 0.000 1.468 2.775", "Ge 0.762 3.641 -0.393", "F 1.422 -1.193 1.143", "O -0.906 -2.110 1.587", "O -0.928 -1.950 -2.541", "O -1.922 -3.052 -0.393", "H 3.534 -0.542 0.968", "H 1.328 -2.403 -0.681", "H 2.672 0.282 -2.506", "H -2.754 -0.222 0.156", "H -2.990 2.233 -0.171", "H -2.117 0.817 -2.019", "H -0.822 0.285 3.340", "H -0.694 2.766 3.254", "H 1.391 1.420 3.451", "H -0.129 4.713 0.279", "H 2.230 3.989 -0.048", "H 0.603 3.808 -1.922", "H 0.019 -1.745 1.408", "H -1.444 -1.352 1.876", "H -1.380 -2.558 0.609", "H -0.029 -1.739 -2.181", "H -1.345 -1.090 -2.710", "H -1.710 -3.999 -0.446", "H -1.569 -2.626 -1.244"], "intermediate 1": ["O -1.008 2.021 -2.659", "Si -0.860 1.210 -1.188", "O -1.588 1.938 0.183", "O 0.674 2.008 -0.881", "Ge 0.132 -0.969 -0.966", "Ge -1.377 -2.590 0.061", "Ge 0.565 -1.835 -3.211", "Ge 2.254 -1.127 0.225", "F -2.395 0.390 -1.506", "O -0.521 -0.478 3.376", "O -0.402 1.935 2.447", "O 1.884 2.367 1.447", "H -1.825 1.805 -3.131", "H -2.518 1.683 0.291", "H 0.717 2.900 -1.259", "H -2.633 -2.848 -0.803", "H -0.695 -3.956 0.307", "H -1.893 -2.102 1.440", "H 1.138 -3.271 -3.188", "H 1.579 -0.949 -3.972", "H -0.732 -1.871 -4.054", "H 3.329 -0.200 -0.389", "H 2.117 -0.738 1.715", "H 2.814 -2.569 0.184", "H -0.884 -1.075 2.697", "H -0.461 0.990 2.824", "H -1.128 -0.562 4.130", "H 2.533 1.670 1.629", "H -0.921 1.943 1.558", "H 1.524 2.176 0.530", "H 0.582 2.102 2.163"], "saddle 2": ["O -0.133 -2.013 -1.235", "Si 1.125 -1.898 -0.152", "O 2.691 -1.965 -0.657", "O 0.759 -1.341 1.385", "Ge 1.148 0.945 -0.879", "Ge 2.850 2.573 -0.161", "Ge 0.926 1.510 -3.269", "Ge -0.897 2.030 -0.024", "F 1.036 -3.481 0.292", "O -1.662 -1.951 2.270", "O -2.536 -2.688 -0.006", "O -2.764 0.273 2.906", "H -0.314 -1.226 -1.770", "H 3.053 -1.130 -0.990", "H 0.823 -0.380 1.499", "H 2.579 4.049 -0.565", "H 4.255 2.235 -0.730", "H 3.019 2.585 1.383", "H 2.192 1.121 -4.080", "H -0.244 0.733 -3.932", "H 0.668 3.008 -3.592", "H -0.951 2.006 1.535", "H -1.123 3.521 -0.402", "H -2.183 1.285 -0.475", "H -2.268 0.988 2.467", "H -2.094 -2.280 1.387", "H -2.109 -1.064 2.539", "H -1.729 -2.528 -0.552", "H -2.712 -3.640 -0.074", "H -0.708 -1.738 2.027", "H -2.697 0.464 3.856"], "intermediate 2": ["O -1.321 -1.625 -1.133", "Si -0.048 -2.635 -0.966", "O 0.440 -2.767 0.577", "O 1.212 -2.326 -1.925", "Ge -0.603 0.920 1.024", "Ge -1.714 -0.452 2.756", "Ge -1.077 3.136 2.010", "Ge 1.700 0.675 1.914", "F -0.598 -4.051 -1.490", "O 0.098 1.344 -2.156", "O -1.460 -0.138 -3.497", "O 2.381 0.134 -1.850", "H -1.280 -0.783 -0.615", "H -0.188 -2.595 1.300", "H 1.681 -1.457 -1.873", "H -1.370 -0.130 4.239", "H -1.373 -1.968 2.604", "H -3.265 -0.399 2.675", "H -2.560 3.572 1.834", "H -0.246 4.264 1.335", "H -0.788 3.280 3.533", "H 2.782 1.058 0.854", "H 2.068 -0.779 2.320", "H 2.070 1.543 3.153", "H -0.510 0.760 -2.771", "H -0.267 1.225 -1.215", "H 1.018 0.913 -2.121", "H 2.717 0.400 -0.974", "H -1.040 -0.576 -4.255", "H 3.107 0.295 -2.475", "H -1.567 -0.837 -2.813"], "saddle 3": ["O 1.145 1.427 -2.691", "Si 2.262 0.766 -1.741", "O 2.586 1.528 -0.345", "O 1.951 -0.823 -1.514", "Ge -0.732 -0.532 1.356", "Ge -2.182 -1.183 3.242", "Ge -0.615 1.896 1.779", "Ge 1.451 -1.297 2.212", "F 3.631 0.883 -2.573", "O -1.839 -0.969 -1.507", "O -1.460 1.655 -2.063", "O 0.028 -2.304 -2.804", "H 0.191 1.509 -2.426", "H 1.863 1.780 0.257", "H 2.179 -1.230 -0.658", "H -3.621 -0.617 3.099", "H -2.345 -2.722 3.357", "H -1.682 -0.707 4.633", "H -0.723 2.325 3.267", "H -1.733 2.670 1.026", "H 0.705 2.560 1.284", "H 2.174 -0.286 3.139", "H 1.349 -2.624 3.010", "H 2.477 -1.603 1.079", "H 0.801 -1.818 -2.434", "H -1.366 -0.894 -0.358", "H -1.775 -0.023 -1.807", "H -1.971 2.100 -2.759", "H -1.638 2.158 -1.250", "H -1.165 -1.486 -2.052", "H 0.053 -2.137 -3.759"], "the products' complex": ["O 2.311 -1.238 0.189", "Si 2.448 -0.633 1.691", "O 1.221 -1.088 2.667", "O 2.763 0.947 1.671", "Ge -1.421 0.385 -0.058", "Ge -2.182 2.695 0.084", "Ge -1.499 -0.384 -2.369", "Ge -2.709 -1.080 1.400", "F 3.717 -1.313 2.412", "O 0.440 -3.057 -0.248", "O 2.373 0.449 -2.030", "O 1.970 2.522 -0.303", "H -0.031 -2.807 -1.061", "H -0.232 -2.978 0.449", "H 2.421 1.550 0.946", "H -3.532 2.879 -0.641", "H -2.357 3.137 1.552", "H -1.148 3.634 -0.578", "H -0.564 0.452 -3.270", "H -2.933 -0.270 -2.927", "H -1.066 -1.864 -2.493", "H -4.195 -1.095 0.985", "H -2.182 -2.532 1.336", "H -2.620 -0.608 2.867", "H 0.045 0.366 0.414", "H 1.618 -1.942 0.020", "H 2.050 1.857 -1.034", "H 2.339 -0.213 -1.303", "H 1.603 0.253 -2.586", "H 0.330 -0.759 2.476", "H 1.024 2.734 -0.257"]}, "run_times": ["search by a learned potential (OrbMol-v2) plus a model of solvation (31 atoms): 735 s on 32 vCPUs (AMD EPYC).", "convergence of saddles, with the descents to their ends, by B3LYP-D4 in C-PCM water, in PySCF, 6 runs (31 atoms): 1,215 to 1,904 s each on 16 vCPUs (AMD EPYC, Intel Xeon).", "relaxation of the lowest candidates by B3LYP-D4 in C-PCM water, in PySCF, 6 runs (31 atoms): 86 to 1,470 s each on 16 vCPUs (AMD EPYC, Intel Xeon).", "vibrations by B3LYP-D4 in C-PCM water, in PySCF, 7 runs (31 atoms): 1,133 to 1,779 s each on 32 vCPUs (AMD EPYC).", "def2-TZVPD single points in PySCF, in four functionals in SMD water, and in ωB97M-V also in C-PCM and a vacuum, 10 runs (31 atoms): 992 to 1,297 s each on 8 vCPUs (AMD EPYC, Intel Xeon).", "search by a learned potential (OrbMol-v2) plus a model of solvation, 3 runs (11 to 20 atoms): 23 to 256 s each on 16 vCPUs (AMD EPYC).", "relaxation of the lowest candidates by B3LYP-D4 in C-PCM water, in PySCF, 2 runs (14 to 20 atoms): 34 to 676 s each on 8 vCPUs (AMD EPYC, Intel Xeon).", "vibrations by B3LYP-D4 in C-PCM water, in PySCF, 2 runs (14 to 20 atoms): 192 to 898 s each on 16 vCPUs (AMD EPYC).", "relaxation of the lowest candidates by B3LYP-D4 in C-PCM water, in PySCF, 3 runs (2 to 11 atoms): 12 to 117 s each on 4 vCPUs (AMD EPYC).", "vibrations by B3LYP-D4 in C-PCM water, in PySCF, 3 runs (2 to 11 atoms): 7 to 113 s each on 4 vCPUs (AMD EPYC).", "search by a learned potential (OrbMol-v2) plus a model of solvation, 2 runs (2 to 8 atoms): 11 to 142 s each on 4 vCPUs (AMD EPYC).", "def2-TZVPD single points in PySCF, in four functionals in SMD water, and in ωB97M-V also in C-PCM and a vacuum, 5 runs (2 to 20 atoms): 11 to 750 s each on 4 vCPUs (AMD EPYC)."]}